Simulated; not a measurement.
{"formula": "TlSr2YCu2O7", "space_group": "Pmm2", "property": "effective masses", "method": {"name": "r²SCAN without spin–orbit coupling or phonons, as the bare bands' conductivity masses, averaged over each edge's carriers at 300 K", "program": "The DFT code and BoltzTraP2 26.3.1", "known_error": "We have no test on magnets, whose masses depend strongly on the functional."}, "notes": ["A carrier's mass is the harmonic mean over directions.", "The distance to the next band is the least at one k-point, among the states within 0.1 eV of the edge.", "Spin–orbit coupling on its heavy atoms can change the masses markedly.", "The moments are held in their order, which a real crystal may have lost at 300 K. Another order, even of nearly the same energy, can halve or double a heavy mass.", "Values are capped at 50 mₑ. A heavier mass is only rough, and the interpolation's noise can make it far too light.", "The remaining notes are on the crystal's structure and ground state.", "r²SCAN can choose the wrong magnetic order, or give one to a crystal that really has none."], "caution": "Some of these results are doubtful; see the notes after them.", "structure": {"cell": {"a": 3.795, "b": 11.989, "c": 3.806}, "sites": [["Tl", "1a", 0, 0, 0], ["Sr", "2h", 0.5, 0.2083, 0.4472], ["Y", "1d", 0.5, 0.5, 0.4455], ["Cu", "2g", 0, 0.3636, 0.9454], ["O", "1c", 0.5, 0, 0.3758], ["O", "2g", 0, 0.1737, 0.9314], ["O", "2g", 0, 0.379, 0.4454], ["O", "2h", 0.5, 0.3794, 0.9461]], "relaxed_in": "r²SCAN", "starting_structure": "a calculated one from the Alexandria database"}, "values": {"electron_mass_mₑ": 1.1, "electron_masses_by_direction_mₑ": {"along a": 0.7, "along c": 0.74, "along b": 47}, "electron_density_of_states_mass_mₑ": 2.6, "effective_density_of_conduction_states_at_300_K_per_cm3": 1e+20, "distance_to_the_next_conduction_band_of_its_spin_eV": 0.0, "hole_mass_mₑ": 0.58, "hole_masses_by_direction_mₑ": {"along c": 0.38, "along a": 0.39, "along b": "over 50"}, "hole_density_of_states_mass_mₑ": 3.1, "effective_density_of_valence_states_at_300_K_per_cm3": 1.4e+20, "distance_to_the_next_valence_band_of_its_spin_eV": 0.0}, "ground_state": {"method": "r²SCAN", "program": "dft", "energy_above_hull_meV_per_atom": 0, "magnetic_order": "antiferromagnetic"}, "notes_on_the_results": {"notes": ["Two bands of one spin meet at the conduction bottom, to within 5 meV.", "Holes: 0.38 mₑ along c, 0.39 along a and over 82 along b, with a harmonic mean of 0.58. Their density-of-states mass, with all bands and valleys, is 3.12 mₑ. At the edge's own wavevector, the next band of its spin lies 0.02 eV lower. Among the states within 0.1 eV of the edge, that vertical distance falls to zero.", "The gap of these bands, 0.47 eV, is well under HSE06's, 2.18, but HSE06 can overstate the gaps of such compounds, so either may be the nearer.", "The magnetic cell is twice as large as the crystal's primitive cell. That folds the bands, so the next band can be the same one, brought from another wavevector.", "The remaining notes are on the crystal's structure and ground state.", "Without a U, the gap in r²SCAN of a compound with moments on an open d shell can be several times too narrow."]}, "run_times": {"this_property": ["r²SCAN single point with band energies, 7 runs (26 atoms, 100 k-points, spin-polarised): from 49 s (bands at 1 k-point) to 4.1 min (bands at 256 k-points) on 16 vCPUs (Intel Xeon), summing to 20 min.", "BoltzTraP2, band interpolation and Boltzmann transport (26 atoms, 8 bands, 671 irreducible k-points): 13 s on 4 vCPUs (AMD EPYC).", "Together these used 5.4 vCPU-hours."]}}